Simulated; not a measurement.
{"formula": "Zr2Pd", "space_group": "I4/mmm", "property": "electron–phonon coupling and superconductivity", "method": {"name": "Harmonic phonons and their coupling to the electrons by linear response in r²SCAN, without spin–orbit coupling, and then the isotropic Eliashberg equations, with an assumed μ* of 0.13, the conventional value (arXiv:cond-mat/9604124), which we take at the phonons' root mean square energy", "program": "our DFT code", "known_error": "In our tests on 39 superconductors it gave 0.3 to 5.5 times the measured transition temperature, and typically 1.3 times, on 20 its λ was typically 1.5 times the value inferred from experiment, and a few metals that hardly superconduct, or don't, got transitions of up to 12 K."}, "notes": ["The mesh of phonons stands for a supercell 13 Å wide. The electrons' smearing of 0.4 eV, with which the phonons were calculated, can hide a weak charge-density wave. For the sums over the Fermi surface, the phonons and their coupling were interpolated onto a much denser mesh.", "Our own script gets the gap at 0 K, which is Δ and not 2Δ, from the isotropic transition by Mitrović's fit, the coherence length from that gap, and the penetration depth from λ and the plasma energy, as means over directions for a crystal without defects."], "caution": "Some of these results are doubtful; see the notes after them.", "structure": {"cell": {"a": 3.333, "c": 10.812}, "sites": [["Zr", "4e", 0, 0, 0.3436], ["Pd", "2a", 0, 0, 0]], "relaxed_in": "r²SCAN", "starting_structure": "a measured one from the Crystallography Open Database"}, "values": {"electron_phonon_coupling_lambda": 0.42, "lambda_by_the_element_that_moves": {"Zr": 0.21, "Pd": 0.21}, "three_lowest_branches_share_of_lambda_percent": 56, "most_strongly_coupled_share_of_the_zone_that_gives_half_of_lambda_percent": 41, "superconducting_temperature_K": 0.3, "superconducting_temperature_at_other_mu_star_K": {"0.10": 0.65, "0.16": 0.11}, "superconducting_temperature_anisotropic_K": 0.44, "superconducting_temperature_by_mcmillans_formula_K": 0.35, "superconducting_temperature_by_allen_and_dynes_formula_K": 0.35, "superconducting_gap_meV": 0.045, "london_penetration_depth_nm": 51, "coherence_length_nm": 1700, "sommerfeld_coefficient_with_phonon_enhancement_mJ_per_K2_per_mol_of_formula_units": 6.0, "states_of_both_spins_at_fermi_level_per_eV_per_atom": 0.6, "plasma_energy_eV": 4.6, "root_mean_square_fermi_speed_1e6_m_per_s": 0.52, "coupling_weighted_logarithmic_mean_phonon_energy_meV": 12, "coupling_weighted_root_mean_square_phonon_energy_meV": 14, "lambda_times_mean_square_phonon_energy_meV2": 86, "phonon_energy_below_which_half_of_lambda_lies_meV": 10, "highest_phonon_energy_meV": 28}, "ground_state": {"method": "r²SCAN", "program": "our DFT code", "energy_above_hull_meV_per_atom": 0, "magnetic_order": "none"}, "notes_on_the_results": {"notes": ["The anisotropic transition temperature is from equations that let the gap vary over the Fermi surface, and follow the density of states away from the Fermi level. At a quarter of that temperature, the middle 90% of the states at the Fermi level have gaps of 0.027 to 0.084 meV, a spread of 96% of their mean. With a transition under 1 K, that spread is unsure, and isn't among the values.", "With an eighth of the points on the mesh for the Fermi surface, λ comes out within 1%, and the transition within 0.1 K. The full mesh's density of states is within 3% of the converged one. The phonons' own mesh wasn't refined. At q = (0.5, 0, 0.5) in the reciprocal axes of the cell that is given, where a distortion would double the primitive cell, the phonons are merely interpolated, so an instability there could be missed.", "The remaining notes are on the crystal's structure and ground state.", "Only estimates put some other structures of this formula higher, so one may still be lower. They rest partly on a stored DFT result in VASP's r²SCAN, shifted by a fit to the scale of our DFT code's r²SCAN, and partly on a structure that a learned potential relaxed, and DFT didn't."]}, "run_times": {"this_property": ["Our DFT code, r²SCAN single point (3 atoms, 147 k-points): 3 s on 4 vCPUs (AMD EPYC).", "Our DFT code, r²SCAN relaxation (3 atoms, 800 k-points, 4 steps): 6 s on 4 vCPUs (AMD EPYC).", "Our DFT code, r²SCAN relaxation (3 atoms, 3,456 k-points, 4 steps): 6 s on 16 vCPUs (AMD EPYC).", "Our DFT code, r²SCAN DFPT electron–phonon coupling with its ground state, Boltzmann resistivity and Eliashberg equations (3 atoms, 864 k-points, 32-point q-mesh, 16,384-point fine k- and q-mesh): 21 min on 16 vCPUs (AMD EPYC).", "Together these used 5.7 vCPU-hours."]}}